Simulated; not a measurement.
{"formula": "Hf2VCo3", "space_group": "R-3m", "property": "magnetic ground state among collinear orders", "method": {"name": "r²SCAN", "program": "dft", "known_error": "On metals of V to Ni other than oxides and halides in our tests, it told rightly whether a magnet has a net moment or is an antiferromagnet in 82 of 96, made strong magnets' net moments 14% too large on average, and gave moments to 13 of 22 that have no magnetic order. Its competing phases and elements may have used any of our builds. Put on one zero, their energies agreed within 0.13 meV per atom in nine of ten, but about one magnetic run in fifty ended in another state."}, "notes": ["The values leave out spin–orbit coupling.", "r²SCAN puts the magnetic metals Cr, Fe and Co too low in energy beside many of their compounds, so one that has been made can seem unstable, most of all where that element is among its competing phases."], "structure": {"cell": {"a": 5.03, "c": 11.347}, "sites": [["Hf", "6c", 0, 0, 0.3721], ["V", "3a", 0, 0, 0], ["Co", "9d", 0.5, 0, 0.5]], "relaxed_in": "r²SCAN", "starting_structure": "a calculated one, made by putting other elements into a structure from the Materials Project or the Crystallography Open Database and relaxing it with the learned potential PET-OMat"}, "values": {"magnetic_order": "none", "kind_of_order_is_decided_in_this_method": true, "net_moment_μB_per_formula_unit": 0.0}, "ground_state": {"method": "r²SCAN", "program": "dft", "energy_above_hull_meV_per_atom": 65}, "notes_on_the_results": {"notes": ["No lower state came from starting with parallel or opposed spins."]}}